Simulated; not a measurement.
{"formula": "CaYIr", "space_group": "F-43m", "property": "Bader charges", "method": {"name": "r²SCAN, with Bader's analysis of the density", "program": "our DFT code", "known_error": "In our tests on over 100 crystals, our DFT code's and VASP's mean charges of an element differed by 0.01 e in the median, and by about 0.3 e at most, in perchlorates, where our DFT code's match a calculation with all the electrons."}, "notes": ["A Bader charge is not an oxidation state: in a salt it's usually smaller, and in an alloy it also counts how the atoms share the space.", "Our own script averages the atoms' charges, and gives any maximum of the density on a bond between two like atoms of a non-metal or metalloid to those atoms.", "Electrons between the atoms, as in an electride, count as an atom's unless the density has a maximum there.", "The values leave out spin–orbit coupling.", "The remaining notes are on the crystal's structure and ground state.", "The ground state's two gaps alone don't show whether spin–orbit coupling has inverted the bands."], "caution": "The crystal's structure or ground state is in some doubt; see the notes after the results.", "structure": {"cell": {"a": 6.785}, "sites": [["Ca", "4a", 0, 0, 0], ["Y", "4b", 0.5, 0.5, 0.5], ["Ir", "4c", 0.25, 0.25, 0.25]], "relaxed_in": "r²SCAN", "starting_structure": "a calculated one from the Open Quantum Materials Database"}, "values": {"mean_charges_e": {"Ca": 1.22, "Y": 1.51, "Ir": -2.73}, "mean_basin_volumes_Å3": {"Ca": 14.7, "Y": 19.3, "Ir": 44.1}}, "ground_state": {"method": "r²SCAN", "program": "our DFT code", "energy_above_hull_meV_per_atom": 83, "magnetic_order": "none"}, "notes_on_the_results": {"notes": ["The remaining notes are on the crystal's structure and ground state.", "The ground state's bands, in r²SCAN, touch or overlap only slightly, and that functional can close a real gap."]}, "run_times": {"this_property": ["Our DFT code, r²SCAN single point with Bader charges (3 atoms, 14×14×14 k-mesh): 14 s on 4 vCPUs (Intel Xeon)."]}}